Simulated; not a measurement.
{"formula": "Hf3Rh2CuAl3", "space_group": "P-62m", "property": "plasma frequency and Fermi velocity", "method": {"name": "r²SCAN", "program": "The DFT code and BoltzTraP2 26.3.1", "known_error": "In our tests on 28 metals, its plasma frequencies missed the measured ones by 13% in the median and were mostly too high, most of all in the magnets Fe and FeSn, at 1.7 and 2.6 times the measured."}, "notes": ["BoltzTraP2 interpolated the bands from 132 irreducible k-points. The sums over the Fermi surface are at 300 K, without spin–orbit coupling. The plasma frequency is Drude's, unscreened. All electrons are taken to have one mean free path λ, which isn't calculated. Correlations that make electrons heavier are left out."], "structure": {"cell": {"a": 7.179, "c": 3.339}, "sites": [["Hf", "3f", 0.4009, 0, 0], ["Rh", "2d", "1/3", "2/3", 0.5], ["Cu", "1a", 0, 0, 0], ["Al", "3g", 0.7438, 0, 0.5]], "relaxed_in": "r²SCAN", "starting_structure": "a calculated one from the Open Quantum Materials Database"}, "values": {"plasma_frequency_eV": 3.48, "rms_fermi_velocity_1e5_m_per_s": 5.58, "resistivity_times_mean_free_path_1e-16_ohm_m2": 24.7, "lowest_plasma_frequency_eV": 1.7, "highest_plasma_frequency_eV": 5.53, "resistivity_times_mean_free_path_along_best_axis_1e-16_ohm_m2": 10.4, "resistivity_times_mean_free_path_along_worst_axis_1e-16_ohm_m2": 78.0}, "ground_state": {"method": "r²SCAN", "program": "dft", "energy_above_hull_meV_per_atom": 4, "magnetic_order": "none"}, "notes_on_the_results": {"notes": ["The plasma frequency is 1.70 eV in the ab plane and 5.53 along c, with a root mean square of 3.48. On their own k-mesh, these sums have 0.25 states per eV and atom at the Fermi level.", "The resistivity times λ is 78.0 × 10⁻¹⁶ Ω m² in the ab plane and 10.4 along c, with a harmonic mean of 24.7."]}, "run_times": {"this_property": ["r²SCAN single point with band energies, 2 runs (9 atoms, 432 k-points): 30 s (bands at 64 k-points) and 38 s (bands at 132 k-points) on 4 vCPUs (AMD EPYC).", "r²SCAN single point with band energies (9 atoms, 432 k-points, bands at 320 k-points): 21 s on 16 vCPUs (AMD EPYC).", "BoltzTraP2, band interpolation and Boltzmann transport, 2 runs (9 atoms, 5 bands): 3 s (64 irreducible k-points) and 3 s (132 irreducible k-points) on 4 vCPUs (AMD EPYC).", "Together these used 11 vCPU-minutes."]}}